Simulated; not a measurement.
{"formula": "RbMgMnCl6", "space_group": "C2", "property": "electric field gradients and quadrupole couplings", "method": {"name": "r²SCAN+U+rVV10 (U = 1.7 eV on Mn)", "program": "dft", "known_error": "In our tests on 74 crystals, none a known magnet or with a U, 83 quadrupole couplings lay typically 10% from the measured ones, but small ones can be far off, and in four salts with nearly degenerate d orbitals Fe's Mössbauer splittings were mostly 1.6 to 3 times too large."}, "notes": ["The gradients are for atoms at rest. Vzz is the tensor's principal value of largest size. A coupling is the size of eQVzz/h, for the isotope's tabulated quadrupole moment Q (Stone, IAEA, INDC(NDS)-0833, 2021). A site's number counts its element's sites in the structure's order.", "The gradients are those of the magnetic state, whose order, uneven filling of the orbitals or slight distortion can give a site a gradient or an asymmetry that the structure's symmetry forbids. Where it makes a site's atoms differ, the largest is given. An NQR line leaves out the hyperfine field of that order, which would split it.", "The remaining notes are on the crystal's structure and ground state.", "In our tests on five chlorides and bromides, the gap in r²SCAN with a U was up to 1.5 eV too narrow.", "r²SCAN+U+rVV10 can choose the wrong magnetic order, or give one to a crystal that really has none."], "caution": "Some of these results are doubtful; see the notes after them.", "structure": {"cell": {"a": 6.524, "b": 10.646, "c": 7.269, "beta": 92.59}, "sites": [["Rb", "2a", 0, 0, 0], ["Mg", "2b", 0, 0.6712, 0.5], ["Mn", "2b", 0, 0.3265, 0.5], ["Cl", "4c", 0.131, 0.4854, 0.6881], ["Cl", "4c", 0.1767, 0.1776, 0.6801], ["Cl", "4c", 0.1896, 0.8093, 0.7087]], "relaxed_in": "r²SCAN+U+rVV10 (U = 1.7 eV on Mn)", "starting_structure": "a calculated one from the Alexandria database"}, "values": {"sites": {"Rb": {"Vzz_1e21_V_per_m2": -3.54, "asymmetry": 0.25, "isotope": "87Rb", "quadrupole_coupling_size_MHz": 11.4, "highest_NQR_line_MHz": 5.77}, "Mg": {"Vzz_1e21_V_per_m2": 0.73, "asymmetry": 0.88, "isotope": "25Mg", "quadrupole_coupling_size_MHz": 3.49, "highest_NQR_line_MHz": 0.941}, "Mn": {"Vzz_1e21_V_per_m2": -4.11, "asymmetry": 0.03, "isotope": "55Mn", "quadrupole_coupling_size_MHz": 32.8, "highest_NQR_line_MHz": 9.84}, "Cl1": {"Vzz_1e21_V_per_m2": 14.3, "asymmetry": 0.42, "Vzz_axis": "towards a neighbouring Mn", "isotope": "35Cl", "quadrupole_coupling_size_MHz": 28.3, "highest_NQR_line_MHz": 14.6}, "Cl2": {"Vzz_1e21_V_per_m2": 13.7, "asymmetry": 0.58, "Vzz_axis": "towards a neighbouring Mn", "isotope": "35Cl", "quadrupole_coupling_size_MHz": 27.1, "highest_NQR_line_MHz": 14.3}, "Cl3": {"Vzz_1e21_V_per_m2": -5.44, "asymmetry": 0.42, "Vzz_axis": "at 89° to its shortest bond (to Mg)", "isotope": "35Cl", "quadrupole_coupling_size_MHz": 10.7, "highest_NQR_line_MHz": 5.53}}}, "ground_state": {"method": "r²SCAN+U+rVV10", "program": "dft", "energy_above_hull_meV_per_atom": 48, "magnetic_order": "ferromagnetic", "kind_of_order_is_decided_in_this_method": false}, "notes_on_the_results": {"notes": ["By Löwdin's projections, Cl1's p orbital along the axis of Vzz holds 1.69 electrons, and the two across it 1.94 each on average; Cl2's p orbital along the axis of Vzz holds 1.71 electrons, and the two across it 1.94 each on average; Cl3's p orbital along the axis of Vzz holds 1.96 electrons, and the two across it 1.88 each on average. These counts move charge from anions to cations, so they compare only between sites with like neighbours, and to about 0.03 electron. In our tests such counts followed large changes of a gradient, but not always those of about 10%.", "Where the asymmetry is near 1, Vzz's sign and axis say little.", "The remaining notes are on the crystal's structure and ground state.", "The magnetic order is undecided, since the lowest states are too close to rank with confidence.", "The electrons with a U may settle in several states, and this is the lowest that a search found in this cell."]}, "run_times": {"this_property": ["r²SCAN+U+rVV10 single point with electric field gradients (9 atoms, 192 k-points, spin-polarised): 45 s on 16 vCPUs (Intel Xeon).", "r²SCAN+U+rVV10 single point (9 atoms, 192 k-points, spin-polarised): 64 s on 16 vCPUs (Intel Xeon).", "Together these used 29 vCPU-minutes."]}}